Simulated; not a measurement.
{"formula": "Ra2SrSe3", "space_group": "P-3m1", "property": "point defect", "of": {"defect": "interstitial Ra"}, "method": {"name": "DD-RSH-CAM supercell at one k-point, with the atoms held where r²SCAN+rVV10 left them after a search in PBEsol, and corrected for its size", "program": "VASP 6.6.1, with our DFT code for the band gap and the permittivities, and pydefect 0.10.1 for the correction", "known_error": "This sort of defect wasn't checked systematically, but donors' levels deeper than 0.1 eV were 0.4 eV from measured ones on average, and anion vacancies' 0.2 eV."}, "notes": ["Charges from +2 to −2 were calculated, in a supercell of 54 atoms whose images lie 14.0 Å apart. There, at one mean-value k-point, away from Γ, VASP relaxed ten defect structures with PBEsol, and then, with r²SCAN+rVV10, the best at each charge that the defect held. A relaxation stops, often at its first step in the second functional, once it is predicted to gain under 4 meV more in the first or 8 meV in the second, and that gain is counted. One that runs out of steps may have up to 50 meV left. The size correction (after Kumagai and Oba) uses a static permittivity of 11.4 to 11.6 by axis.", "Only its likeliest places were calculated, so a lower one may have been missed.", "The remaining notes are on the crystal's structure and ground state.", "Nearly all the compounds of Ra from which the hull is built are copies of like elements' compounds, so a missing competing phase is likelier than usual.", "The gap in r²SCAN+rVV10 is typically 20 to 30% too narrow, by our tests.", "With spin–orbit coupling a gap in r²SCAN+rVV10 is usually too narrow, so it needn't be nearer the real one than the gap without."], "values": {"stable_charges": null, "transition_levels": null}, "structure": {"cell": {"a": 4.67, "c": 11.512}, "sites": [["Ra", "2d", "1/3", "2/3", 0.3243], ["Sr", "1a", 0, 0, 0], ["Se", "1b", 0, 0, 0.5], ["Se", "2d", "1/3", "2/3", 0.8514]], "relaxed_in": "r²SCAN+rVV10", "starting_structure": "a guess, made by putting other elements into another crystal's structure, with its cell estimated from like compounds, by learned potentials and a fit to DFT's volumes"}, "ground_state": {"method": "r²SCAN+rVV10", "program": "our DFT code", "energy_above_hull_meV_per_atom": 22, "magnetic_order": "none"}, "notes_on_the_results": {"notes": ["VASP then ran DD-RSH-CAM on five of the defect's structures and on the perfect cell, with the atoms held. Those are the states that were stable in r²SCAN or might become so, and the hybrid hasn't tested any other charge. The valence-band top is the perfect cell's highest level, moved by r²SCAN's step from its k-point to the true top, and the gap of 3.6 eV is DD-RSH-CAM's by our DFT code. These values leave out spin–orbit coupling, which narrows the ground state's gap by 0.14 eV. DD-RSH-CAM's share of exact exchange falls from 100% at short range to 21% at long range, which is the inverse of the crystal's electronic permittivity, and is half way between at 0.4 Å.", "Its levels in DD-RSH-CAM aren't settled, since at a charge of +1, 0 and −1 a carrier has a wide orbital, which in so small a cell gains up to 0.3 eV too much by exchange with itself.", "Counting from the valence-band top, the study from r²SCAN+rVV10's energies, in HSE06's gap of 3.0 eV, has (+2/+1) at 2.60 eV; (+1/0) at 2.71 eV. That puts (+2/+1) 0.36 eV and (+1/0) 0.25 eV below HSE06's conduction-band bottom.", "These further numbers aren't settled. By DD-RSH-CAM's own states, at +2, +1, 0, −1 and −2, (+2/+1) lies 0.57 eV below the conduction-band bottom, (+1/0) lies 0.32 eV below the conduction-band bottom and (0/−1) lies 0.04 eV below the conduction-band bottom. The energy of so spread an electron depends on the cell. At its one k-point, the perfect crystal's lowest empty level lies 0.34 eV above the conduction-band bottom, and the electron gains up to 0.30 eV by exchange with itself."]}, "run_times": {"this_property": ["Our DFT code, r²SCAN DFPT permittivity and Born charges with their ground state (6 atoms, 72 k-points, 72-point k-mesh for the field's response in a reduced basis, 400-point k-mesh for the sum of the electric susceptibility): 7.7 min on 4 vCPUs (Intel Xeon).", "Our DFT code, RPA@r²SCAN dielectric matrix at one q-point with its ground state (6 atoms, 4 k-points, 907 empty bands, 150 eV screening cutoff): 15 s on 16 vCPUs (Intel Xeon).", "Our DFT code, DD-RSH-CAM single point (6 atoms, 50 k-points): 60 s on 16 vCPUs (Intel Xeon).", "Our DFT code, DD-RSH-CAM's screened stand-in single point with band energies (6 atoms, 50 k-points, bands at 1 k-point): 1.7 min on 16 vCPUs (AMD EPYC).", "Our DFT code, r²SCAN single point, 2 runs (6 atoms): 9 s (50 k-points) and 15 s (243 k-points) on 4 vCPUs (Intel Xeon).", "Our DFT code, r²SCAN single point with band energies, 3 runs (6 atoms): from 8 s (72 k-points, bands at 4 k-points) to 17 s (50 k-points, bands at 52 k-points) on 4 vCPUs (Intel Xeon), summing to 38 s.", "Our DFT code, HSE06 single point with band energies (6 atoms, 50 k-points, bands at 1 k-point): 1.7 min on 16 vCPUs (Intel Xeon).", "Our DFT code, r²SCAN DFPT Γ-point phonons, permittivity and Born charges with their ground state (6 atoms, 72 k-points, 72-point k-mesh for the field's response in a reduced basis, 400-point k-mesh for the sum of the electric susceptibility): 3.1 min on 16 vCPUs (Intel Xeon).", "pydefect, finite-size charge corrections, 15 runs: 2 to 3 s each on 4 vCPUs (AMD EPYC), summing to 39 s.", "Its runs, timed or not, include those on the perfect crystal, and the semilocal search for the defect's structures."]}}